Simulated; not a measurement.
{"formula": "BaSi4O9", "space_group": "P321", "property": "vacancy", "of": {"defect": "Ba vacancy", "charge": 0}, "method": {"name": "r²SCAN supercell, relaxed in a fixed cell", "program": "dft", "known_error": "In 25 pure metals the vacancy's energy was 0.3 eV from the measured one on average and up to 1.1 eV off, and five vacancies other than O's in compounds with a gap were 0.2 to 1.1 eV too low; no alloy or metallic compound was checked, and of magnetic compounds only two oxides, whose O vacancies were 0.3 and 0.9 eV too high."}, "notes": ["It is in a supercell of 126 atoms that repeats every 11.3 Å.", "In the compound the chemical potential of Ba is at most its element's, and wherever it is lower, the vacancy costs less by as much.", "Only the neutral defect was calculated, though in a crystal with a gap a charged one may cost less.", "The remaining notes are on the crystal's structure and ground state.", "The measured crystal that matches it was made under high pressure, and may be only metastable at normal pressure.", "A real form can lie above another if it is made at high pressure or temperature. DFT can also misrank two forms, as r²SCAN puts rutile above anatase, and hcp Co above bcc.", "The gap in r²SCAN is typically 20 to 30% too narrow, by our tests."], "caution": "Some of these results are doubtful; see the notes after them.", "structure": {"cell": {"a": 11.266, "c": 4.487}, "sites": [["Ba", "3e", 0.3343, 0, 0], ["Si", "1a", 0, 0, 0], ["Si", "2d", "1/3", "2/3", 0.9032], ["Si", "3f", 0.8188, 0, 0.5], ["Si", "6g", 0.1477, 0.6649, 0.4125], ["O", "3f", 0.5289, 0, 0.5], ["O", "6g", 0.0713, 0.1491, 0.7657], ["O", "6g", 0.1114, 0.7863, 0.33], ["O", "6g", 0.186, 0.6018, 0.1308], ["O", "6g", 0.2586, 0.7406, 0.6759]], "relaxed_in": "r²SCAN", "starting_structure": "a measured one from the Crystallography Open Database"}, "values": {"formation_energy_with_its_atom_put_in_its_element_eV": 11.53, "the_same_with_no_atom_moved_eV": 12.26, "element_as": "bcc Ba (space group Im-3m)", "change_of_net_moment_muB": null}, "ground_state": {"method": "r²SCAN", "program": "dft", "energy_above_hull_meV_per_atom": 30, "magnetic_order": "none"}, "notes_on_the_results": {"notes": ["Relaxing moves the nearest atoms: 10 O by 0.06 Å outwards on average.", "It has no moment. A state with 2.0 μB lies 0.07 eV lower in this cell. It was set aside, since it lies higher once each has its estimated correction for band filling. That estimate is rough for such a vacancy, so its moment is unsure. The crystal's gap in r²SCAN is 5.32 eV, and the vacancy leaves 2.0 holes in the valence band or near it. Electrons or holes crowd the band of so small a cell, and an estimate of that, 0.12 eV, has been taken off the energy. Even so, the vacancy's energy can lie 0.5 eV from a lone one's.", "Many real oxides, nitrides and halides trap a hole on one or two anions beside a cation's vacancy, and a functional without exact exchange tends to spread it. So such a vacancy's empty levels may lie much deeper in the gap, and nothing here shows that it is a shallow acceptor.", "A learned potential (PET-OMat) gave DFT its first guess, and found no other low minimum by pushing the atoms around this vacancy. Four further starting structures for DFT had a new bond between two of the vacancy's anions. Those gave no clearly lower form.", "The remaining notes are on the crystal's structure and ground state.", "The crystal's relaxation began in space group P3 with 42 atoms in the primitive cell, and ended within 0.03 Å of the higher symmetry of space group P321.", "Another structure of this formula, one from the Materials Project in space group P-6c2, lies 21 meV per atom below the crystal."]}, "run_times": {"this_property": ["The learned potential PET-OMat, relaxations of a supercell with a vacancy (125 atoms, 1 defect position): 2.7 min on 16 vCPUs (Intel Xeon).", "r²SCAN relaxation in a fixed cell, 11 runs (9 k-points): from 69 s (125 atoms, 5 steps) to 4.6 min (125 atoms, spin-polarised, 8 steps) on 16 vCPUs (AMD EPYC), summing to 27 min.", "r²SCAN single point, 14 runs: from 14 s (42 atoms, 27 k-points) to 3.0 min (125 atoms, 9 k-points, spin-polarised) on 16 vCPUs, summing to 24 min.", "Together these used 14 vCPU-hours.", "Its runs, timed or not, include those on the perfect crystal, but not any shared ones behind its element's energy."]}}